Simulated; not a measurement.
{"formula": "Cu3NbSe4", "space_group": "P-43m", "property": "an insulator's optical gap, which is its quasiparticle gap less the exciton's binding", "method": {"name": "G₀W₀ with the Bethe–Salpeter equation, starting from the crystal as relaxed in r²SCAN", "program": "dft", "as_run": ["Optical gap by G₀W₀ and the Bethe–Salpeter equation, in the DFT code, from r²SCAN's states on its structure from r²SCAN. Spin–orbit coupling, phonons and the ions' screening are left out."], "by_quantity": ["optical gap: G₀W₀ and the Bethe–Salpeter equation, for the lowest exciton, which may be dark or indirect; estimated for the indirect exciton, with the direct one at 2.47 eV"], "in_general": "The lowest singlet exciton's binding energy is taken off G₀W₀'s gap from r²SCAN. Spin–orbit coupling, phonons and the ions' screening are left out. The result missed 45 measured optical gaps above 3 eV by 0.4 eV on average, against HSE06's 0.8. It averaged 0.3 eV too low above 5 eV. Those tests extrapolated the basis, where this calculation takes the DFT code's correction for it, and their errors needn't hold where compact d or f levels form a band edge. The DFT code calculates the quasiparticle levels and solves the equation. Our own scripts extrapolate both in k-points, apply the DFT code's correction for the incomplete basis, subtract the binding from the gap, and use the Wannier–Mott formula for an exciton that is too wide.", "caveats": ["No parameter was fitted to measurement, but r²SCAN is G₀W₀'s usual start here because it came nearest to measured gaps in tests, which may have included this crystal."]}, "notes": ["Optical gap by G₀W₀ and the Bethe–Salpeter equation, in the DFT code, from r²SCAN's states on its structure from r²SCAN. Spin–orbit coupling, phonons and the ions' screening are left out."], "caution": "Some of these results are doubtful; see the notes after them.", "values": {"optical_gap_by_G₀W₀_and_the_Bethe–Salpeter_equation_in_eV": "2.02 (estimated for the indirect exciton, with the direct one at 2.47 eV)", "energy_of_the_lowest_direct_exciton_by_G₀W₀_and_the_Bethe–Salpeter_equation_in_eV": 2.47, "excess_of_the_least_direct_gap_over_the_band_gap_by_G₀W₀_before_the_exciton_in_eV": 0.45, "binding_energy_of_the_exciton_that_the_optical_gap_counts_in_eV": 0.3, "band_gap_by_G₀W₀_before_the_exciton_in_eV": 2.32, "is_found_to_have_a_dark_or_weak_lowest_exciton_with_no_bright_line_within_0.4_eV_(counted_as_no_if_its_brightness_isn't_calculated)": false}, "structure": {"cell": {"a": 5.663}, "sites": [["Cu", "3c", 0, 0.5, 0.5], ["Nb", "1b", 0.5, 0.5, 0.5], ["Se", "4e", 0.2505, 0.2505, 0.2505]], "relaxed_in": "r²SCAN", "starting_structure": "a calculated one from the Materials Project"}, "notes_on_the_results": {"notes": ["Band gap by G₀W₀: 2.32 eV, indirect, from R to X. The least direct gap is 2.77 eV, at X.", "On r²SCAN's bands, all moved by one shift, the equation binds the lowest singlet exciton by 0.30 eV below the least direct gap, with an electronic permittivity of 6.48 in the random-phase approximation, after numerical corrections to the 0.31 and 0.30 eV that meshes of 128 and 256 k-points give. G₀W₀'s own levels, by a run on a coarse mesh, hardly change that.", "The lowest singlet (3 states alike) is dark, with an oscillator strength under 0.0001 per nm³. It sets the optical gap all the same, since it can still absorb a little, by itself or with a phonon. Where the first bright line lies isn't settled.", "Optical gap: 2.02 eV, with a numerical error of about 0.25 eV. That error's share from the basis isn't measured for this crystal, but is taken as 40% of G₀W₀'s correction for it, and at least 0.25 eV. The optical gap is an estimate of the indirect exciton's energy. Only the direct exciton is calculated, which lies at 2.47 eV, and the indirect one is taken to be bound as strongly. A compact exciton gains less from an indirect gap, so the real edge may lie somewhat higher. Light makes an indirect exciton only with a phonon, so absorption begins weakly.", "The compact d levels of Cu converge very slowly with the basis in GW, so where they form a band edge, the gap rests on the DFT code's correction for that basis, and may be off by a few tenths of an eV."], "on_the_method": {"caveats": ["The optical gap is an estimate of the indirect exciton's energy.", "The compact d levels of Cu converge very slowly with the basis in GW, so where they form a band edge, the gap rests on the DFT code's correction for that basis, and may be off by a few tenths of an eV."], "uncertainty_of_the_calculation": {"optical gap": "0.25 eV"}}}, "run_times": {"this_calculation": ["G₀W₀@r²SCAN quasiparticle energies with their ground state, 2 runs (8 atoms, 479 bands, 100 eV screening cutoff): 22 s (16 k-points) and 35 s (32 k-points) on 4 vCPUs (AMD EPYC).", "G₀W₀@r²SCAN quasiparticle energies without the basis correction, with their ground state (8 atoms, 32 k-points, 479 bands, 100 eV screening cutoff): 4.1 min on 4 vCPUs (Intel Xeon).", "G₀W₀@r²SCAN quasiparticle energies with the basis correction, with their ground state (8 atoms, 32 k-points, 328 bands, 101 eV screening cutoff): 4.0 min on 4 vCPUs (Intel Xeon).", "r²SCAN single point with band energies, 4 runs (8 atoms): from 7 s (54 k-points, bands at 3 k-points) to 28 s (256 k-points, bands at 53 k-points) on 4 vCPUs (AMD EPYC), summing to 55 s.", "r²SCAN DFPT permittivity and Born charges with their ground state (8 atoms, 128 k-points, 360-point k-mesh for the field's response in a reduced basis): 4.4 min on 4 vCPUs (AMD EPYC).", "BSE@r²SCAN singlet and triplet excitons with their ground state and RPA screening, 5 runs (8 atoms): from 14 s (32 k-points, 11 valence and 6 conduction bands, 146 empty bands in the screening, 50 eV screening cutoff) to 3.7 min (256 k-points, 11 valence and 6 conduction bands, 146 empty bands in the screening, 50 eV screening cutoff) on 16 vCPUs (AMD EPYC), summing to 6.2 min.", "BSE@G₀W₀@r²SCAN singlet exciton with its quasiparticle energies and ground state (8 atoms, 128 k-points, 11 valence and 6 conduction bands, 412 empty bands in the screening, 100 eV screening cutoff): 18 min on 16 vCPUs (AMD EPYC).", "Together these used 7.5 vCPU-hours."]}}